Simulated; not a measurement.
{"formula": "RbK2Tl2Cl5", "space_group": "Immm", "property": "refractive index and optical absorption", "method": {"name": "r²SCAN+rVV10 by independent particles, moved to HSE06's gap, without excitons, local fields, phonons or spin–orbit coupling", "program": "dft", "known_error": "In our tests on 54 crystals with direct gaps over 1.2 eV, it missed the refractive index measured below the gap by 3% on average, while Abbe numbers were about a quarter too high, and absorption near the edge was often only half the measured."}, "notes": ["If p, d or f levels of Tl form a band edge, spin–orbit coupling mixes them, which can shrink the spread between polarisations.", "The onsets share the error of HSE06's gap. In our tests on ten halides of Tl or Pb, HSE06 without spin–orbit coupling missed the measured gap by 0.3 eV on average, either way.", "In our tests on five halides of Tl or Pb, HSE06's gap with the coupling was 0.4 to 1.0 eV narrower than the measured one.", "Coordinates of k are in the reciprocal axes of the conventional cell.", "The remaining notes are on the crystal's structure and ground state.", "Without spin–orbit coupling, the gap in r²SCAN+rVV10 of a halide of Tl or Pb is typically about 10% too narrow.", "With spin–orbit coupling a gap in r²SCAN+rVV10 is usually too narrow, so it needn't be nearer the real one than the gap without."], "caution": "Some of these results are doubtful; see the notes after them.", "values": {"refractive_index_at_long_wavelengths": 1.78, "electronic_permittivity": 3.17, "refractive_index_at_589_nm": 1.83, "refractive_index_at_589_nm_by_polarisation": {"along a": 1.82, "along b": 1.85, "along c": 1.82}, "birefringence_at_long_wavelengths": 0.025, "birefringence_at_589_nm": 0.033, "abbe_number": 23, "onset_of_direct_absorption_at_1_per_μm_eV": 4.3, "onset_above_band_gap_eV": 0.0, "onset_of_direct_absorption_at_10_per_μm_eV": 4.66, "direct_absorption_at_589_nm_per_μm": 0, "efficiency_of_an_ideal_solar_cell_0.5_μm_thick_by_direct_absorption_percent": 0.0}, "structure": {"cell": {"a": 4.466, "b": 6.347, "c": 22.547}, "sites": [["Rb", "2a", 0, 0, 0], ["K", "4i", 0, 0, 0.2009], ["Tl", "4i", 0, 0, 0.3978], ["Cl", "2d", 0.5, 0, 0.5], ["Cl", "4j", 0.5, 0, 0.1051], ["Cl", "4j", 0.5, 0, 0.297]], "relaxed_in": "r²SCAN+rVV10", "starting_structure": "a calculated one, made by putting other elements into a structure from the Materials Project or the Crystallography Open Database and relaxing it with the learned potential PET-OMat"}, "ground_state": {"method": "r²SCAN+rVV10", "program": "dft", "energy_above_hull_meV_per_atom": 16, "magnetic_order": "none"}, "notes_on_the_results": {"notes": ["Every transition is moved up by 0.55 eV, which makes the least direct gap 4.30 eV, as in HSE06. That is also its band gap.", "The transition across r²SCAN+rVV10's least direct gap, at the zone-boundary point k = (0.5, 0.5, 0), is allowed: its Kane energy 2|p|²/m is 1.12 eV, as a mean over polarisations (3.3 along a, 0.09 along b and 0.00 along c).", "Some polarisation reaches 1 per μm at 4.30 eV, and at 4.59 eV all of them do, a spread of 0.29 eV. By axis, it is first reached at 4.30 eV along a, 4.59 eV along b and 4.41 eV along c.", "Up to 11 eV, the mean ε₂, smoothed by 0.1 eV, has peaks of 2.7 at 5.2 eV, 4.2 at 6.3 eV and 3.2 at 10.2 eV.", "Spin–orbit coupling, which is left out, narrows the least direct gap by 0.40 eV, and may move the onsets by as much."]}, "run_times": {"this_property": ["HSE06 single point with band energies (10 atoms, 15 k-points, bands at 7 k-points): 12 s on 16 vCPUs (Intel Xeon).", "r²SCAN+rVV10 single point with independent-particle optics (10 atoms, 64 k-points, 100 bands, k·p interpolation between the k-points): 43 s on 4 vCPUs (AMD EPYC).", "r²SCAN+rVV10 single point with independent-particle optics (10 atoms, 64 k-points, 1 k-point for the optics, 27 empty bands): 41 s on 4 vCPUs (Intel Xeon).", "Together these used 8.8 vCPU-minutes."]}}